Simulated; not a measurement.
{"defect": "interstitial H", "place": "4.0 Å into the Si₀.₅Ge₀.₅ from interface 2, strained Si₀.₅Ge₀.₅(001) under SiO₂", "stack": "SiO₂ on strained Si₀.₅Ge₀.₅(001)", "series": ["interstitial H in a stack of SiO₂ on strained Si₀.₅Ge₀.₅(001), by its depth at interface 2, strained Si₀.₅Ge₀.₅(001) under SiO₂"], "model": "The clean cell has 208 atoms and is 10.9 × 10.9 Å in the plane. It repeats 18 Å of Si₀.₅Ge₀.₅ and 12 Å of amorphous SiO₂, with no vacuum. In the plane the Si₀.₅Ge₀.₅ has r²SCAN's lattice constant of Si (a = 5.444 Å). The alloy is ordered, but its atoms that bond to the film's anions are all Si, and so are those that bear H. Its band edges are those of a 16-atom cell, which in r²SCAN lay within 0.06 eV (about 10% of the gap) of the mean of six random 64-atom ones. The film is one small, fully bonded network of about 2.2 g/cm³, which stands in for the glass. The channel's atoms with one, two and three bonds to O number 2, 5 and 2 at interface 1, and 2, 5 and 0 at interface 2. The cell has the bonds of a model of SiO₂ on Si(001). That is one of 48 networks that were annealed by switching bonds under a model of springs, with six H atoms on chosen sorts of site. The learned potential PET-MAD relaxed the lowest, and r²SCAN chose among eight for a low energy, a clean gap, a small field in the channel and a usual density. The cell was aged until 47 anneals and pushes with PET-MAD proposed nothing that r²SCAN put 0.01 eV lower. r²SCAN then relaxed its atoms and its period. A real interface has many local structures, and this is only one. The disorder of so small a cell leaves a built-in field of about 0.5 V/nm in the film, in HSE06, which shifts its levels with depth.", "method": "Plane-wave PAW DFT in our DFT code, with waves that fade out about a cutoff of 510 eV and end at 561, the one k-point (¼, ¼, ¼) and 0.01 eV of Gaussian smearing. The meta-GGA r²SCAN and the screened hybrid HSE06 each relaxed all the atoms, at a fixed lattice. The learned potential PET-MAD, which knows no charge, relaxed 70 starts near this site and proposed 29 forms. Rough neutral single points, and then the relaxed states' orbitals, suggested which charges could be stable with the Fermi level between about -0.3 and 1.1 eV on HSE06's scale below. No charge past ±4 was tried, nor past ±2 in a cell that differs from the clean one only by an O atom or an added H. r²SCAN relaxed the likeliest forms, and some that were built by rule, with the charge +1, 0 or −1. In each charge that it held, it also relaxed any new form among the lowest two that another learned potential found from those forms and 32 or more distortions. That search had two rounds, whose starts and forms are counted together, repeats included. The second had more and other distortions, and handed up to twice as many forms to r²SCAN. HSE06 relaxed the lowest of them and further starts, with the charge +1, 0 or −1. Each charge's lowest state was then solved again, in every functional, with a free spin and a search for lower electronic states. A charge counts only if it stays at the defect. Its periodic images are removed by this study's own solution of Komsa and Pasquarello's model, with a Gaussian charge and a fitted dipole between layers of calculated permittivity, lined up at the far atoms. As a check, HSE06 relaxed each state again in a cell of twice the area, without that search. A layer's band edges are calculated apart, in the same functional on a k-mesh, and lined up by the potential at its inner atoms. They are the bulk material's, and lack a thin layer's confinement, though a monolayer's are those of the lone sheet. A crystal's have r²SCAN's shift from spin–orbit coupling, which nothing else has, and a glass's lie in the tails of its bands. No energy has vibrations or temperature.", "known_errors": "Against 10 measured levels of dangling bonds at Si and SiC under SiO₂, HSE06 was 0.58 eV off on average (28% of the gap). That failed our check, as it did no better between like cases than predicting no change. On Si its +1/0 levels were on average 0.31 eV too low (28%), and its 0/−1 levels 0.13 eV too high (12%). On SiC those of a C adatom over a second-layer C, which may not be the measured centre, were 2.01 eV too high (62%). Against 46 measured levels of main-group defects in bulk crystals, placed in the middle of such stacks' channels, HSE06 gave a value for 43, and was 0.13 eV off on average (7% of the gap). That missed our marks, but beat predicting no change between like cases. Against 24 measured levels of transition metals placed likewise, HSE06 was 0.18 eV off on average (13% of the gap). That passed our check. Against 9 measured levels in insulators, which are less surely assigned, HSE06 gave a value for 7, and was 0.54 eV off on average (8% of the insulator's calculated gap), mostly too low. That missed our marks, but beat predicting no change between like cases. Against 36 measured valence offsets at insulators, HSE06 was 0.73 eV off on average (36% of their size), mostly too low. That missed our marks, but beat predicting no change between like cases. HSE06's isotropic hyperfine couplings were a median of 22% from 9 measured ones. That missed our marks, but beat predicting no change between like cases. This stack's HSE06 barrier for electrons from Si₀.₅Ge₀.₅ into amorphous SiO₂, as a mean over its interfaces, is 0.70 eV (23%) under one laboratory's measurement. A 4×4 k-mesh moved r²SCAN's formation energies of seven defects by up to 0.03 eV (about 1%) in a stack on Si that is 12 Å wide, and a Si vacancy's by 0.18 eV (about 5%) in one of 11 Å. The search for forms had one round unless the method says two, and it can miss a lower one, above all in a glass. After one round, a harder search put some charge over 0.1 eV lower in r²SCAN in 18 of 70 random defects, by 0.55 eV on average (19% of those formation energies) and up to 1.3. After two, a third round did so in 8 of 50 others, by 0.47 eV on average (23% of those formation energies) and up to 1.0. A state with fewer than two unpaired electrons had our DFT code's light search for lower electronic states, and its standard one lowered none of 180 such states. In 139 defects, VASP's r²SCAN levels on the same structures differed by 0.02 eV on average (0.8% of the first layer's HSE06 gap).", "notes": ["In charge +1 it lies 1.4 Å into the Si₀.₅Ge₀.₅ from interface 2, strained Si₀.₅Ge₀.₅(001) under SiO₂."], "conventions": "Edges, levels and orbitals count from each functional's own valence edge of Si₀.₅Ge₀.₅, where that layer comes nearest to the defect. A formation energy has the Fermi level there, and exchanges atoms with H₂ molecules. Atoms keep their numbers in the clean stack. The near atoms' places count from the defect's centre, with z across the layers. Each is at its periodic image nearest that, so a bond may cross the cell's edge. An IAO charge is an atom's charge in our DFT code's intrinsic atomic orbitals. A distortion includes any shift of whole layers against each other, which so small a cell can exaggerate.", "band_edges_eV": {"HSE06": {"Si₀.₅Ge₀.₅": {"valence": 0.0, "conduction": 0.74}, "amorphous SiO₂": {"valence": -4.69, "conduction": 2.79}}, "HISS": {"Si₀.₅Ge₀.₅": {"valence": 0.0, "conduction": 0.98}, "amorphous SiO₂": {"valence": -5.22, "conduction": 3.32}}, "TASK": {"Si₀.₅Ge₀.₅": {"valence": 0.0, "conduction": 0.72}, "amorphous SiO₂": {"valence": -4.44, "conduction": 4.05}}, "r²SCAN": {"Si₀.₅Ge₀.₅": {"valence": 0.0, "conduction": 0.42}, "amorphous SiO₂": {"valence": -4.06, "conduction": 2.31}}, "G₀W₀ from HSE06, in the bulk crystal, on HSE06's scale, with no like correction to the defect's levels": {"known_error": "G₀W₀'s edges aren't shown to be better than the hybrids'. It has no vertex terms or vibrations, its gap of Si is 1.41 eV, or 26% over the 1.12 measured at room temperature, and a start from r²SCAN made seven crystals' gaps 6 to 15% narrower.", "Si₀.₅Ge₀.₅": {"valence": -0.55, "conduction": 0.43}}}, "lowest held charges as the Fermi level rises through the gap of Si₀.₅Ge₀.₅": {"HSE06": ["+1", "−1"], "HISS": ["+1", "−1"], "TASK": ["+1", "−1"], "r²SCAN": ["+1", "−1"]}, "charge_transition_levels": [{"charges": "+1/0", "eV": {"HSE06": 0.59, "HISS": 0.8, "TASK": 0.4, "r²SCAN": 0.33}, "against Si₀.₅Ge₀.₅": {"in the gap": ["HSE06", "HISS", "TASK", "r²SCAN"]}, "in_HSE06": {"both_charges_can_be_the_lowest": false, "mass_weighted_distortion_angstrom_root_u": 8.5, "note": "The two charges differ in their bonds, so the distortion and any relaxation energy include that rebonding, which may have a barrier.", "from the edges of Si₀.₅Ge₀.₅, eV": {"over_valence": 0.59, "under_conduction": 0.15}, "from the edges of amorphous SiO₂, eV": {"over_valence": 5.28, "under_conduction": 2.2}, "at the fixed atoms of charge 0": {"vertical_level_eV": 0.2, "relaxation_energy_eV": 0.39}, "eV in a cell of twice the area": 0.63}}, {"charges": "+1/−1", "eV": {"HSE06": 0.35, "HISS": 0.6, "TASK": 0.25, "r²SCAN": 0.16}, "against Si₀.₅Ge₀.₅": {"in the gap": ["HSE06", "HISS", "TASK", "r²SCAN"]}, "in_HSE06": {"both_charges_can_be_the_lowest": true, "mass_weighted_distortion_angstrom_root_u": 5.9, "note": "The two charges differ in their bonds, so the distortion and any relaxation energy include that rebonding, which may have a barrier.", "from the edges of Si₀.₅Ge₀.₅, eV": {"over_valence": 0.35, "under_conduction": 0.39}, "from the edges of amorphous SiO₂, eV": {"over_valence": 5.04, "under_conduction": 2.43}, "eV in a cell of twice the area": 0.37}}, {"charges": "0/−1", "eV": {"HSE06": 0.11, "HISS": 0.4, "TASK": 0.1, "r²SCAN": -0.02}, "against Si₀.₅Ge₀.₅": {"in the gap": ["HSE06", "HISS", "TASK"], "under the valence edge": ["r²SCAN"]}, "in_HSE06": {"both_charges_can_be_the_lowest": false, "mass_weighted_distortion_angstrom_root_u": 7.7, "note": "The two charges differ in their bonds, so the distortion and any relaxation energy include that rebonding, which may have a barrier.", "from the edges of Si₀.₅Ge₀.₅, eV": {"over_valence": 0.11, "under_conduction": 0.63}, "from the edges of amorphous SiO₂, eV": {"over_valence": 4.8, "under_conduction": 2.67}, "eV in a cell of twice the area": 0.12}}], "U = E(q+1) + E(q−1) − 2E(q), in eV, by q": {"0": {"HSE06": -0.48, "HISS": -0.4, "TASK": -0.3, "r²SCAN": -0.35}}, "charge_states": [{"charge": "+1", "formation_energy_eV": {"HSE06": 1.08, "HISS": 0.92, "r²SCAN": 1.23}, "in_HSE06": {"net_spin_moment_mu_B": 0, "atoms": [{"atom": "H209", "bonds_angstrom": {"Si10": 1.582, "Si4": 1.613}, "bond_angles_degrees": [164.1], "iao_charge": -0.19}, {"atom": "Si4", "bonds_angstrom": {"O161": 1.604, "O205": 1.609, "H209": 1.613, "Ge15": 2.374}, "bond_angles_degrees": [96.0, 98.0, 103.8, 114.1, 115.6, 122.8], "iao_charge": 1.32, "iao_charge_in_the_clean_stack": 1.1}, {"atom": "Si10", "bonds_angstrom": {"H209": 1.582, "Si1": 2.325, "Si19": 2.332, "Ge18": 2.378}, "bond_angles_degrees": [100.4, 101.1, 105.2, 112.0, 115.9, 119.0], "iao_charge": 0.18, "iao_charge_in_the_clean_stack": -0.12}], "new_bonds_angstrom": {"Si4–H209": 1.61, "Si10–H209": 1.58}, "broken_bonds_angstrom": {"Si4–Si10": 3.16}, "largest_move_of_a_host_atom_angstrom": {"within 5 Å": 0.43, "beyond": 0.07}, "included_correction_for_periodic_images_eV": 0.04, "near_atoms_angstrom": {"Ge20": [0.53, -0.8, -0.71], "Si28": [-0.76, 0.64, 0.73], "Ge31": [1.91, -2.1, 0.81], "Ge15": [2.06, 0.58, -2.05], "Si36": [0.51, 1.98, 2.2], "Si19": [-2.2, 1.99, -0.54], "Ge35": [-2.08, -0.71, 2.2], "Si12": [-0.84, -2.17, -2.17], "H209": [-0.06, 2.63, -2.64], "Si23": [3.23, 2.04, -0.56], "Si4": [0.51, 1.48, -3.62], "Ge29": [1.88, 3.37, 0.85], "Si3": [-1.96, -0.5, -3.45], "Ge39": [3.33, -0.7, 2.19], "O205": [-0.77, 0.57, -3.94], "Si10": [-1.01, 3.56, -1.79], "Ge11": [-3.49, 0.7, -2.08], "Ge18": [0.6, 4.84, -0.59], "O161": [0.96, 2.43, -4.83], "Si1": [-2.36, 4.64, -3.35]}}, "change of HSE06's formation energy in a cell of twice the area, eV": 0.01, "higher_forms_without_the_electronic_search": {"HSE06": [{"eV_higher": 0.18, "net_spin_moment_mu_B": 0, "new_bonds_angstrom": {"Ge20–H209": 1.68, "Si28–H209": 1.59}, "broken_bonds_angstrom": {"Ge20–Si28": 3.24}}], "r²SCAN": [{"eV_higher": 0.16, "net_spin_moment_mu_B": 0, "new_bonds_angstrom": {"Ge20–H209": 1.67, "Si28–H209": 1.6}, "broken_bonds_angstrom": {"Ge20–Si28": 3.25}}, {"eV_higher": 0.19, "net_spin_moment_mu_B": 0, "new_bonds_angstrom": {"Si19–H209": 1.59, "Si28–H209": 1.6}, "broken_bonds_angstrom": {"Si19–Si28": 3.17}}, {"eV_higher": 0.23, "net_spin_moment_mu_B": 0, "new_bonds_angstrom": {"Ge11–H209": 1.65, "Ge24–H209": 1.68}, "broken_bonds_angstrom": {"Ge11–Ge24": 3.13}}]}}, {"charge": "0", "formation_energy_eV": {"HSE06": 1.67, "HISS": 1.72, "r²SCAN": 1.56}, "in_HSE06": {"net_spin_moment_mu_B": 1, "atoms": [{"atom": "H209", "bonds_angstrom": {"Si28": 1.536, "Ge20": 1.893}, "bond_angles_degrees": [172.4], "iao_charge": -0.1}, {"atom": "Ge20", "bonds_angstrom": {"H209": 1.893, "Si12": 2.373, "Ge31": 2.402, "Ge15": 2.409}, "bond_angles_degrees": [87.6, 90.6, 102.3, 117.1, 120.0, 121.7], "iao_charge": -0.04, "iao_charge_in_the_clean_stack": -0.05}, {"atom": "Si28", "bonds_angstrom": {"H209": 1.536, "Si36": 2.32, "Si19": 2.323, "Ge35": 2.365}, "bond_angles_degrees": [102.7, 106.3, 106.4, 110.0, 114.9, 115.5], "iao_charge": 0.11, "iao_charge_in_the_clean_stack": 0.05}], "new_bonds_angstrom": {"Ge20–H209": 1.89, "Si28–H209": 1.54}, "broken_bonds_angstrom": {"Ge20–Si28": 3.42}, "largest_move_of_a_host_atom_angstrom": {"within 5 Å": 0.7, "beyond": 0.21}, "hirshfeld_spins": {"Ge20": 0.36, "Si28": 0.12, "Si2": 0.06}, "hyperfine_couplings_MHz": [{"atom": "Si28", "isotope": "Si-29", "isotropic": -167.9, "principal_values": [-206.9, -148.8, -148.1]}, {"atom": "Ge20", "isotope": "Ge-73", "isotropic": -33.4, "principal_values": [-79.5, -10.6, -10.1]}, {"atom": "H209", "isotope": "H-1", "isotropic": -50.6, "principal_values": [-65.3, -65.0, -21.6]}, {"atom": "Si21", "isotope": "Si-29", "isotropic": -63.5, "principal_values": [-64.3, -64.2, -62.0]}], "localised_orbitals": [{"eV": 0.26, "spin": "up", "filling": 1.0, "share_on_the_near_atoms": 0.65, "largest_shares": {"Ge20": 0.29, "H209": 0.1, "Si28": 0.09, "Si2": 0.05}}], "included_correction_for_periodic_images_eV": 0.0, "near_atoms_angstrom": {"H209": [0.0, 0.0, 0.0], "Si28": [-0.9, 0.83, 0.92], "Ge20": [0.92, -1.18, -1.16], "Ge31": [1.94, -2.14, 0.79], "Si19": [-2.17, 2.06, -0.59], "Ge15": [2.05, 0.67, -2.2], "Si36": [0.51, 2.08, 2.28], "Ge35": [-2.13, -0.71, 2.23], "Si12": [-0.87, -2.26, -2.29], "Si23": [3.23, 1.98, -0.57], "Si4": [0.3, 1.77, -3.43], "Ge29": [1.89, 3.36, 0.83], "Si10": [-0.81, 3.33, -2.03], "Si3": [-1.93, -0.48, -3.47], "Ge39": [3.31, -0.69, 2.17], "O205": [-0.76, 0.6, -3.9], "Ge11": [-3.46, 0.68, -2.05]}}, "change of HSE06's formation energy in a cell of twice the area, eV": 0.05, "higher_forms_without_the_electronic_search": {"HSE06": [{"eV_higher": 0.11, "net_spin_moment_mu_B": 1, "new_bonds_angstrom": {"Si19–H209": 1.56, "Ge20–Ge35": 2.42, "Ge27–Si28": 2.37, "Si28–Ge43": 2.37, "Si28–Si44": 2.32, "Ge35–Si36": 2.36, "Ge35–H209": 1.78}, "broken_bonds_angstrom": {"Si19–Si28": 4.48, "Ge20–Si28": 4.07, "Ge27–Ge35": 3.83, "Si28–Si36": 3.92, "Ge35–Ge43": 3.92, "Ge35–Si44": 3.63}}], "r²SCAN": [{"eV_higher": 0.09, "net_spin_moment_mu_B": 1, "new_bonds_angstrom": {"Si19–H209": 1.57, "Ge20–Ge35": 2.42, "Ge27–Si28": 2.37, "Si28–Ge43": 2.38, "Si28–Si44": 2.32, "Ge35–Si36": 2.36, "Ge35–H209": 1.76}, "broken_bonds_angstrom": {"Si19–Si28": 4.49, "Ge20–Si28": 4.07, "Ge27–Ge35": 3.83, "Si28–Si36": 3.91, "Ge35–Ge43": 3.92, "Ge35–Si44": 3.64}}, {"eV_higher": 0.13, "net_spin_moment_mu_B": 1, "new_bonds_angstrom": {"Si4–H209": 1.53, "Si10–H209": 1.79}, "broken_bonds_angstrom": {"Si4–Si10": 3.32}}, {"eV_higher": 0.27, "net_spin_moment_mu_B": 1, "new_bonds_angstrom": {"Ge20–H209": 1.69}}]}}, {"charge": "−1", "formation_energy_eV": {"HSE06": 1.78, "HISS": 2.13, "r²SCAN": 1.55}, "in_HSE06": {"net_spin_moment_mu_B": 0, "atoms": [{"atom": "H209", "bonds_angstrom": {"Si28": 1.588}, "iao_charge": -0.21}], "new_bonds_angstrom": {"Si28–H209": 1.59}, "largest_move_of_a_host_atom_angstrom": {"within 5 Å": 0.47, "beyond": 0.15}, "included_correction_for_periodic_images_eV": 0.02, "near_atoms_angstrom": {"Si28": [-0.51, 0.92, 0.42], "Ge20": [0.58, -0.85, -0.77], "H209": [0.4, 1.82, -0.51], "Ge35": [-1.91, -0.57, 2.06], "Ge31": [1.9, -2.13, 0.8], "Ge15": [1.99, 0.65, -2.1], "Si36": [0.53, 2.02, 2.22], "Si19": [-2.23, 2.07, -0.65], "Si12": [-0.85, -2.18, -2.19], "Si4": [0.3, 1.77, -3.38], "Si23": [3.23, 1.99, -0.55], "Ge29": [1.91, 3.38, 0.85], "Si3": [-1.95, -0.46, -3.43], "O205": [-0.78, 0.61, -3.89], "Si10": [-0.85, 3.36, -2.04], "Ge39": [3.32, -0.71, 2.17], "Ge11": [-3.52, 0.69, -2.08]}}, "change of HSE06's formation energy in a cell of twice the area, eV": 0.06, "higher_forms_without_the_electronic_search": {"r²SCAN": [{"eV_higher": 0.12, "net_spin_moment_mu_B": 0, "new_bonds_angstrom": {"Si19–H209": 1.69}}, {"eV_higher": 0.22, "net_spin_moment_mu_B": 0, "new_bonds_angstrom": {"Si28–H209": 1.59}}, {"eV_higher": 0.77, "net_spin_moment_mu_B": 0, "new_bonds_angstrom": {"Ge20–H209": 1.75, "Si28–H209": 1.62}, "broken_bonds_angstrom": {"Ge20–Si28": 3.36}}]}}], "agreement_of_the_functionals": {"formation_energies_of_one_sign": "3 of 3"}, "run_times": ["r²SCAN relaxation in our DFT code (208 atoms): 57 s on 16 vCPUs (AMD EPYC).", "search of the defect's forms with the learned potential PET-MAD, 2 runs (209 atoms): 216 to 261 s each on 16 vCPUs (Intel Xeon).", "r²SCAN single point with a search for lower states in our DFT code (208 atoms): 113 s on 16 vCPUs (AMD EPYC).", "r²SCAN rough single points on the proposed forms in our DFT code, 8 runs (209 atoms): 58 to 130 s each on 16 vCPUs (AMD EPYC, AMD EPYC 9755, Intel Xeon 6975P-C).", "r²SCAN relaxation in our DFT code, 27 runs (208 to 209 atoms): 11 to 22 s each on one H100.", "relaxations with a learned potential, and not DFT, 6 runs (209 atoms): 7 to 13 s each on one shared H100.", "r²SCAN single point with a search for lower states in our DFT code, 4 runs (209 atoms): 11 to 13 s each on one H100.", "HSE06 relaxation in our DFT code (208 atoms): 292 s on 16 vCPUs (AMD EPYC).", "HSE06 single point with a search for lower states in our DFT code (208 atoms): 31 s on one H200.", "HSE06 relaxation in our DFT code, 9 runs (209 to 417 atoms): 15 to 75 s each on one H100.", "HSE06 single point with a search for lower states in our DFT code, 4 runs (209 atoms): 36 to 40 s each on one H100.", "HISS single point with a search for lower states in our DFT code, 4 runs (208 to 209 atoms): 48 to 68 s each on one H100.", "TASK single point with a search for lower states in our DFT code, 3 runs (209 atoms): 11 to 14 s each on one H100.", "TASK single point with a search for lower states in our DFT code (208 atoms): 99 s on 16 vCPUs (AMD EPYC).", "HSE06 relaxation in our DFT code (416 atoms): 37 s on one H200."]}